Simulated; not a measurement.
{"formula": "TlNiP3O9", "space_group": "R3", "property": "Bader charges", "method": {"name": "r²SCAN+U (U = 2.4 eV on Ni), with Bader's analysis of the density", "program": "our DFT code", "known_error": "In our tests on over 100 crystals, our DFT code's and VASP's mean charges of an element differed by 0.01 e in the median, and by about 0.3 e at most, in perchlorates, where our DFT code's match a calculation with all the electrons."}, "notes": ["Sites are numbered by element in the order of the structure's list, and are given only where an element's atoms differ by 0.05 e or more.", "A Bader charge is not an oxidation state: in a salt it's usually smaller, and in an alloy it also counts how the atoms share the space.", "Our own script averages the atoms' charges, and gives any maximum of the density on a bond between two like atoms of a non-metal or metalloid to those atoms.", "The values leave out spin–orbit coupling.", "The remaining notes are on the crystal's structure and ground state.", "In our tests on oxides of divalent Mn or Ni, the gap in r²SCAN with a U was mostly too narrow, by up to 1.8 eV.", "r²SCAN+U can choose the wrong magnetic order, or give one to a crystal that really has none."], "caution": "The crystal's structure or ground state is in some doubt; see the notes after the results.", "values": {"mean_charges_e": {"Tl": 0.88, "Ni": 1.47, "P": 3.86, "O": -1.55}, "charges_of_unlike_sites_e": {"O1": -1.61, "O2": -1.52, "O3": -1.52}, "mean_basin_volumes_Å3": {"Tl": 30.1, "Ni": 8.7, "P": 3.0, "O": 16.2}}, "structure": {"cell": {"a": 10.182, "c": 7.149}, "sites": [["Tl", "3a", 0, 0, 0], ["Ni", "3a", 0, 0, 0.4908], ["P", "9b", 0.1016, 0.7603, 0.3477], ["O", "9b", 0.0434, 0.6891, 0.5516], ["O", "9b", 0.081, 0.8937, 0.3195], ["O", "9b", 0.1898, 0.0791, 0.6564]], "relaxed_in": "r²SCAN+U (U = 2.4 eV on Ni)", "starting_structure": "a calculated one from the Open Quantum Materials Database"}, "ground_state": {"method": "r²SCAN+U", "program": "our DFT code", "energy_above_hull_meV_per_atom": 0, "magnetic_order": "ferromagnetic", "kind_of_order_is_decided_in_this_method": false}, "notes_on_the_results": {"notes": ["The basins leave out 10% of the cell, where the density is under 0.001 electrons per bohr³.", "The remaining notes are on the crystal's structure and ground state.", "The magnetic order is undecided, since the lowest states are too close to rank with confidence."]}, "run_times": {"this_property": ["Our DFT code, r²SCAN+U single point with Bader charges (14 atoms, 6×6×6 k-mesh, spin-polarised): 47 s on 16 vCPUs (Intel Xeon)."]}}